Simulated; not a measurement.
{"formula": "RuSi", "space_group": "P2_13", "property": "point defect", "of": {"defect": "Ru vacancy"}, "method": {"name": "r²SCAN supercell at one k-point, searched from several starting structures in PBEsol, corrected for its size, and set against HSE06's band edges, with the energies of the states that are stable or nearly so from a larger supercell of 160 atoms", "program": "VASP 6.6.1, with our DFT code for the band edges and the permittivity, and pydefect 0.10.1 for the correction", "known_error": "This sort of defect wasn't checked systematically, but donors' levels deeper than 0.1 eV were 0.4 eV from measured ones on average, and anion vacancies' 0.6 eV; formation energies were 0.5 eV off for Schottky and Frenkel pairs, nearly all in halides, and a like calculation of neutral oxygen vacancies was 0.8 eV off; those tests had no larger supercell."}, "notes": ["Charges from +2 to −2 were calculated, in a supercell of 72 atoms whose images lie 10.5 Å apart. There, at one mean-value k-point, away from Γ, VASP relaxed eight defect structures with PBEsol, and then, with r²SCAN, the best at each charge that the defect held. A relaxation stops, often at its first step in the second functional, once it is predicted to gain under 4 meV more in the first or 8 meV in the second, and that gain is counted. One that runs out of steps may have up to 50 meV left. The size correction (after Kumagai and Oba) uses a static permittivity of 46, from our DFT code's perturbation theory with r²SCAN. That functional gives this crystal a direct gap of only 0.40 eV, so the permittivity is a rough one, from a coarse k-mesh that avoids the points of high symmetry.", "This method can miss carriers that trap themselves on low-spin Co in its oxides, so it may miss one on Ru here, and a shallow level may in truth be deep.", "The remaining notes are on the crystal's structure and ground state.", "In an intermetallic compound, boride, carbide or silicide of a transition metal, the gap in r²SCAN can be too wide as well as too narrow."], "structure": {"cell": {"a": 4.705}, "sites": [["Ru", "4a", 0.1207, 0.1207, 0.1207], ["Si", "4a", 0.4125, 0.4125, 0.4125]], "relaxed_in": "r²SCAN", "starting_structure": "a calculated one from the Materials Project"}, "values": {"host_band_gap_eV": 0.74, "stable_charges": [0, -1, -2], "transition_levels": [{"charges": "0/-1", "above_valence_band_eV": 0.01, "below_conduction_band_eV": 0.73, "kind": "shallow acceptor"}, {"charges": "-1/-2", "above_valence_band_eV": 0.04, "below_conduction_band_eV": 0.7, "kind": "shallow acceptor"}], "formation_energy_with_fermi_level_at_valence_band_top_eV": {"0": 1.4, "-1": 1.41, "-2": 1.45}, "formation_energy_with_fermi_level_in_mid_gap_eV": 0.7, "growth_for_these_energies": {"favours_the_defect": "most", "chemical_potentials_from_elements_at_0_K_eV": {"Ru": -0.84}, "in_equilibrium_with": ["solid Ru₂Si₃ from the Materials Project"]}, "opposite_growth": {"chemical_potentials_from_elements_at_0_K_eV": {"Ru": 0.0}, "in_equilibrium_with": ["elemental Ru"], "adds_to_formation_energy_eV": 0.84}}, "ground_state": {"method": "r²SCAN", "program": "our DFT code", "energy_above_hull_meV_per_atom": 0, "magnetic_order": "none"}, "notes_on_the_results": {"notes": ["Aligned by the mean electrostatic potential, HSE06's valence-band top lies 0.29 eV below r²SCAN's, and its conduction-band bottom 0.16 eV above r²SCAN's, whose gap is 0.29 eV with the supercell's settings. Unless it is said below, a deep level stays put while those edges move, so its depth changes by that edge's shift.", "With r²SCAN, VASP also relaxed the states that are stable or nearly so in a larger supercell, of 160 atoms whose images lie 14.1 Å apart, and corrected them likewise. That changed their energies by −0.03 eV at −2. The results include those changes, while the structures and any other state's energy are the first cell's. Counting from the valence-band top, the first cell alone gave (0/−1) shallow, about 0.01 eV from the valence-band top by a hydrogen-like model; (−1/−2) shallow, about 0.04 eV from the valence-band top by a hydrogen-like model.", "The level (0/−1) is shallow: no deeper state of its hole was found by a search that began in PBEsol, and a hydrogen-like model with a calculated band mass of 1.5 free-electron masses binds it by roughly 0.01 eV. The level (−1/−2) is shallow: no deeper state of its hole was found by a search that began in PBEsol, and a hydrogen-like model with a calculated band mass of 1.5 free-electron masses binds it by roughly 0.04 eV.", "At a charge of −2, its 7 nearest Si (at first 2.38 to 2.70 Å away) move about 0.1 Å inwards, and its 6 nearest Ru (at first 2.88 Å away) move about 0.05 Å inwards.", "With the Fermi level less than 0.02 eV below the conduction-band bottom its energy is below zero, so it would form until it had pushed the Fermi level back."]}, "run_times": {"this_property": ["Our DFT code, r²SCAN single point (8 atoms, 5×5×5 k-mesh): 2 s on 4 vCPUs (AMD EPYC).", "Our DFT code, HSE06 single point with band energies, 3 runs (8 atoms, 128 k-points): from 31 s (bands at 3 k-points) to 77 s (bands at 10 k-points) on 16 vCPUs (AMD EPYC), summing to 3.0 min.", "Our DFT code, r²SCAN single point with band energies (8 atoms, 250 k-points, bands at 4 k-points): 3 s on 4 vCPUs (AMD EPYC).", "Our DFT code, r²SCAN DFPT permittivity and Born charges with their ground state (8 atoms, 5×5×5 k-mesh): 69 s on 4 vCPUs (AMD EPYC).", "Our DFT code, r²SCAN DFPT Γ-point phonons with their ground state (8 atoms, 5×5×5 k-mesh): 4.8 min on 4 vCPUs (AMD EPYC).", "pydefect, finite-size charge corrections, 8 runs: 2 to 3 s each on 4 vCPUs (AMD EPYC), summing to 17 s.", "Its runs, timed or not, include those on the perfect crystal, and any on an element, but not those behind its hull of competing phases."]}}